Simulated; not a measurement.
{"formula": "Rb2Mg3GeP4", "space_group": "C222", "property": "Bader charges", "method": {"name": "r²SCAN+rVV10, with Bader's analysis of the density", "program": "our DFT code", "known_error": "In our tests on over 100 crystals, our DFT code's and VASP's mean charges of an element differed by 0.01 e in the median, and by about 0.3 e at most, in perchlorates, where our DFT code's match a calculation with all the electrons."}, "notes": ["A Bader charge is not an oxidation state: in a salt it's usually smaller, and in an alloy it also counts how the atoms share the space.", "Our own script averages the atoms' charges, and gives any maximum of the density on a bond between two like atoms of a non-metal or metalloid to those atoms.", "The remaining notes are on the crystal's structure and ground state.", "The gap in r²SCAN+rVV10 is typically 20 to 30% too narrow, by our tests."], "values": {"mean_charges_e": {"Rb": 0.8, "Mg": 1.61, "Ge": 0.57, "P": -1.75}, "mean_basin_volumes_Å3": {"Rb": 29.0, "Mg": 6.4, "Ge": 17.2, "P": 39.3}}, "structure": {"cell": {"a": 5.967, "b": 14.132, "c": 5.968}, "sites": [["Rb", "4k", 0.25, 0.25, 0.256], ["Mg", "2a", 0, 0, 0], ["Mg", "2b", 0, 0.5, 0], ["Mg", "2c", 0.5, 0, 0.5], ["Ge", "2d", 0, 0, 0.5], ["P", "8l", 0.2317, 0.0987, 0.7319]], "relaxed_in": "r²SCAN+rVV10", "starting_structure": "a calculated one, made by putting other elements into a structure from the Materials Project or the Crystallography Open Database and relaxing it with the learned potential PET-OMat"}, "ground_state": {"method": "r²SCAN+rVV10", "program": "our DFT code", "energy_above_hull_meV_per_atom": 19, "magnetic_order": "none"}, "run_times": {"this_property": ["Our DFT code, r²SCAN+rVV10 single point with Bader charges (10 atoms, 160 k-points): 49 s on 4 vCPUs (Intel Xeon)."]}}